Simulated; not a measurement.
{"material": "amorphous SiO₂/largely crystalline HfO₂ with an oxide layer of 50% Hg and 50% Zr", "family": "dipole layers between amorphous silica and largely crystalline hafnia", "design": {"dopant": "Zr", "codopant": "Hg", "share": 50}, "added_cations_1e14_per_cm2": {"Hg": 3.63, "Zr": 3.63}, "method": "Learned potentials made this structure. NEP89 quenched the two films, and PET-MAD relaxed them, and then, with every mass set to 25 u, melted the middle of the stack at 5000 K, held it at 3200 K for 4.5 ps, cooled it to 1400 K in 9 ps and then to 100 K, and relaxed it. r²SCAN at 500 eV (PAW, Γ point, dipole correction) then relaxed it for up to 12 steps, towards 0.12 eV/Å. Atoms tagged 0 stayed where the potentials put them, and those tagged 2 moved as one body. The undoped stacks' and crystalline oxides' values were calculated beforehand in the DFT code, with the same PAW files. A threshold shift is the vacuum step of a blank, which is the same stack with a layer of HfO₂, less this stack's.", "check_against_measurements": "This method missed its check: for six elements, differences between mean shifts were 0.32 V off, where 0.25 was allowed and predicting no change gives 0.44. That supports a large change's direction, and not its size. The other quantities are unchecked. No measured shift was compared for Hg. No measured shift was compared for Zr.", "limits": "There is no silicon channel, gate metal or fixed charge, and the layer was put at the interface by hand. The potentials have no explicit long-range electrostatics. PET-MAD's energies favour large dipoles more than r²SCAN's do, so it probably exaggerates differences between layers. The slab's free faces can set its gap. The melt's height is fixed by an assumed volume for each oxide, which the added thickness mostly repeats.", "note": "This is one small glass. Its step scatters from glass to glass by 0.6 to 1.2 V, depending on the layer, so only the mean of many is a prediction. A state's shares are as the DFT code divides it among the atoms, and another division would give other shares.", "zero_of_the_shifts": "The blank only adds HfO₂ to HfO₂, which should shift nothing, yet its vacuum step lies 0.26 ± 0.05 V from that of the stack with no layer, for an unknown cause. So the zero of these shifts is unsure by about that much, and those from the blank were mostly more negative than the measured ones.", "r2SCAN": {"vacuum_step_hafnia_less_silica_eV": -1.258, "slab_gap_eV": 2.531, "highest_filled_state_shares": {"O": 0.95, "Si": 0.0, "Hf": 0.05, "Hg": 0.0, "Zr": 0.0}, "lowest_empty_state_shares": {"O": 0.5, "Si": 0.02, "Hf": 0.03, "Hg": 0.42, "Zr": 0.03}, "threshold_shift_V": 0.242, "largest_force_left_eV_per_angstrom": 0.072, "dopants": {"Hg": {"effective_coordination_number": 2.16, "oxygen_bond_angstrom": 2.052, "share_of_its_oxygens_on_Si": 0.5, "share_of_its_oxygens_on_Hf": 0.38}, "Zr": {"effective_coordination_number": 5.17, "oxygen_bond_angstrom": 2.069, "share_of_its_oxygens_on_Si": 0.37, "share_of_its_oxygens_on_Hf": 0.53}}, "Si_O_Si_bridges": 41, "oxygens_on_one_Si": 14, "O_O_bonds": 0}, "structure_from_the_learned_potentials": {"cell_angstrom": [10.5, 10.5, 29.0], "elements": "O Si O O O Si Si Si Si O O Si O O O O Si O O O O O O Si O Si O O O O O Si O O O O Si O O Si O O Si O Si Si O O O Si Si Si Si O Si Si O Si O O O Si Si O O O O O O O O O O Hf O O O Hf Hf Hf O O O Hf O O O O Hf Hf Hf Hf O Hf Hf O O O O O Hf Hf O O O Hf Hf Hf O O O O O O O Hf O O O O O O O Hf O O Hf Hf Hf O O Hf O O O O Hf O O O O O O Hf O O Hg O O Hg Hg O O Zr O Hg O Zr O Zr O Zr O O", "tags": "10011101111111000001100011010111011110101011100001010001110100000111000122221112212121111111212211222121222122221112111221121212211122112211221211111111111111111111", "positions_angstrom": [[5.844, 2.168, 12.97], [4.524, 10.298, 5.733], [1.972, 4.996, 6.279], [3.039, 10.254, 9.704], [1.829, 3.563, 10.264], [6.776, 2.497, 14.26], [3.104, 3.962, 6.85], [9.333, 6.122, 11.872], [6.127, 9.752, 10.988], [0.88, 8.635, 10.024], [7.817, 6.467, 12.462], [2.118, 9.367, 10.751], [4.474, 3.315, 10.64], [7.567, 2.964, 10.141], [4.598, 0.019, 7.371], [3.506, 0.895, 5.07], [0.924, 6.164, 6.744], [7.426, 4.479, 6.126], [9.435, 8.549, 8.443], [3.44, 5.282, 15.426], [6.642, 0.783, 10.858], [1.912, 10.171, 6.675], [0.801, 6.593, 8.314], [9.848, 1.529, 6.078], [5.432, 7.26, 16.804], [6.4, 5.939, 11.848], [3.828, 8.836, 5.509], [9.053, 1.82, 11.858], [4.62, 3.964, 6.182], [5.868, 4.576, 12.541], [4.531, 0.282, 15.424], [10.431, 7.568, 9.29], [3.237, 8.404, 8.028], [9.365, 4.502, 11.854], [2.503, 6.108, 13.018], [2.962, 8.171, 11.422], [4.901, 3.31, 12.229], [7.57, 10.186, 7.326], [3.511, 3.314, 13.045], [2.565, 8.672, 6.553], [1.554, 10.414, 11.844], [9.697, 3.078, 6.484], [9.399, 3.164, 12.771], [5.102, 6.923, 12.098], [3.467, 6.698, 11.826], [2.15, 1.126, 5.953], [9.974, 0.565, 7.391], [9.91, 5.659, 6.361], [6.497, 2.114, 6.714], [3.253, 4.235, 9.919], [7.138, 0.727, 6.143], [8.045, 1.502, 10.58], [8.919, 4.444, 6.832], [8.658, 4.427, 8.451], [4.135, 9.626, 8.656], [7.314, 4.338, 9.361], [5.412, 9.273, 9.585], [6.755, 7.402, 15.75], [6.092, 4.233, 8.329], [10.381, 6.898, 12.813], [2.488, 2.455, 6.849], [8.942, 10.105, 8.209], [6.124, 3.7, 6.785], [1.508, 7.546, 6.07], [8.492, 1.073, 5.298], [6.847, 5.55, 10.324], [8.84, 0.481, 9.596], [9.594, 6.677, 10.356], [3.309, 4.565, 8.315], [6.03, 0.002, 5.197], [0.724, 1.404, 5.22], [3.388, 5.707, 10.571], [3.567, 2.734, 22.112], [5.317, 3.851, 22.393], [0.07, 5.261, 21.911], [5.31, 5.222, 23.862], [1.492, 6.236, 18.894], [6.953, 0.412, 19.824], [7.143, 5.112, 19.622], [7.07, 1.268, 23.503], [7.068, 0.012, 21.921], [0.17, 1.083, 17.464], [1.816, 10.472, 23.875], [5.223, 1.587, 16.66], [7.065, 7.985, 22.104], [6.953, 9.51, 18.313], [1.827, 9.294, 20.258], [1.709, 1.298, 19.581], [1.975, 8.176, 18.493], [3.58, 0.387, 19.792], [0.047, 4.924, 19.729], [1.677, 2.334, 17.696], [3.556, 5.262, 21.912], [1.889, 5.385, 16.837], [8.821, 3.85, 22.396], [8.814, 5.225, 23.863], [3.633, 1.689, 17.832], [3.58, 4.64, 17.852], [8.823, 10.472, 23.873], [5.318, 10.473, 23.876], [5.315, 9.103, 22.403], [3.512, 5.187, 19.783], [3.564, 0.01, 21.919], [3.772, 7.114, 19.306], [0.07, 2.735, 22.114], [3.561, 6.513, 23.497], [1.818, 3.852, 22.4], [0.01, 0.056, 19.752], [0.069, 0.013, 21.915], [0.064, 7.987, 22.107], [5.321, 2.415, 23.923], [1.81, 7.665, 23.926], [6.782, 7.07, 19.351], [5.746, 3.192, 15.427], [6.764, 1.63, 17.93], [3.569, 1.266, 23.503], [6.381, 8.554, 14.68], [8.858, 1.186, 19.759], [1.969, 3.229, 15.912], [1.82, 2.415, 23.93], [5.315, 7.663, 23.925], [0.822, 5.568, 15.077], [8.101, 7.785, 16.56], [7.062, 6.516, 23.492], [6.509, 4.639, 17.837], [7.06, 5.261, 21.907], [5.3, 8.259, 18.641], [8.816, 9.103, 22.399], [0.07, 1.264, 23.503], [9.163, 6.232, 19.057], [5.305, 4.402, 20.26], [5.26, 5.104, 16.336], [7.072, 2.736, 22.109], [8.811, 7.665, 23.924], [0.033, 8.957, 18.376], [1.882, 4.071, 20.31], [1.813, 9.103, 22.4], [3.563, 7.986, 22.113], [6.646, 5.908, 15.147], [5.242, 1.404, 20.024], [1.814, 5.223, 23.874], [8.819, 2.416, 23.93], [8.795, 3.999, 20.241], [0.063, 6.517, 23.497], [7.104, 1.15, 15.16], [0.383, 3.105, 13.395], [8.736, 1.747, 17.408], [3.594, 9.487, 18.236], [5.105, 9.819, 12.241], [1.659, 1.773, 11.095], [8.664, 10.3, 15.052], [8.802, 9.208, 20.284], [7.44, 8.815, 11.152], [2.038, 4.16, 14.068], [1.772, 7.448, 16.57], [8.854, 8.967, 12.577], [8.19, 3.197, 13.903], [4.623, 9.352, 14.078], [10.087, 9.031, 14.324], [1.207, 7.449, 14.347], [0.576, 4.02, 17.968], [8.587, 8.076, 18.55], [5.276, 9.402, 20.317], [2.87, 8.508, 14.221]]}, "structure_after_r2SCAN": {"cell_angstrom": [10.5, 10.5, 29.0], "elements": "O Si O O O Si Si Si Si O O Si O O O O Si O O O O O O Si O Si O O O O O Si O O O O Si O O Si O O Si O Si Si O O O Si Si Si Si O Si Si O Si O O O Si Si O O O O O O O O O O Hf O O O Hf Hf Hf O O O Hf O O O O Hf Hf Hf Hf O Hf Hf O O O O O Hf Hf O O O Hf Hf Hf O O O O O O O Hf O O O O O O O Hf O O Hf Hf Hf O O Hf O O O O Hf O O O O O O Hf O O Hg O O Hg Hg O O Zr O Hg O Zr O Zr O Zr O O", "tags": "10011101111111000001100011010111011110101011100001010001110100000111000122221112212121111111212211222121222122221112111221121212211122112211221211111111111111111111", "positions_angstrom": [[5.941, 2.167, 12.894], [4.524, 10.298, 5.733], [1.972, 4.996, 6.279], [3.044, 10.268, 9.692], [1.891, 3.591, 10.335], [6.847, 2.521, 14.194], [3.104, 3.962, 6.85], [9.373, 6.098, 11.836], [6.134, 9.737, 10.947], [0.882, 8.641, 10.034], [7.865, 6.426, 12.446], [2.138, 9.366, 10.74], [4.532, 3.278, 10.59], [7.57, 2.952, 10.131], [4.598, 0.019, 7.371], [3.506, 0.895, 5.07], [0.924, 6.164, 6.744], [7.426, 4.479, 6.126], [9.435, 8.549, 8.443], [3.477, 5.288, 15.323], [6.664, 0.756, 10.8], [1.912, 10.171, 6.675], [0.801, 6.593, 8.314], [9.848, 1.529, 6.078], [5.486, 7.302, 16.659], [6.434, 5.941, 11.839], [3.828, 8.836, 5.509], [9.054, 1.807, 11.849], [4.62, 3.964, 6.182], [5.862, 4.584, 12.514], [4.642, 0.299, 15.365], [10.44, 7.579, 9.282], [3.237, 8.404, 8.028], [9.422, 4.48, 11.772], [2.553, 6.102, 12.955], [3.0, 8.154, 11.358], [4.954, 3.281, 12.18], [7.57, 10.186, 7.326], [3.565, 3.242, 12.997], [2.565, 8.672, 6.553], [1.605, 10.409, 11.85], [9.697, 3.078, 6.484], [9.443, 3.164, 12.72], [5.157, 6.953, 12.101], [3.534, 6.702, 11.79], [2.15, 1.126, 5.953], [9.974, 0.565, 7.391], [9.91, 5.659, 6.361], [6.497, 2.114, 6.714], [3.314, 4.225, 9.914], [7.138, 0.727, 6.143], [8.063, 1.492, 10.565], [8.919, 4.444, 6.832], [8.658, 4.427, 8.451], [4.135, 9.626, 8.656], [7.317, 4.329, 9.355], [5.414, 9.242, 9.56], [6.824, 7.419, 15.618], [6.092, 4.233, 8.329], [10.421, 6.873, 12.768], [2.488, 2.455, 6.849], [8.942, 10.105, 8.209], [6.124, 3.7, 6.785], [1.508, 7.546, 6.07], [8.492, 1.073, 5.298], [6.863, 5.544, 10.316], [8.871, 0.466, 9.602], [9.594, 6.686, 10.333], [3.309, 4.565, 8.315], [6.03, 0.002, 5.197], [0.724, 1.404, 5.22], [3.525, 5.691, 10.55], [3.568, 2.795, 21.983], [5.318, 3.912, 22.264], [0.072, 5.322, 21.783], [5.312, 5.283, 23.733], [1.5, 6.283, 18.793], [6.997, 0.434, 19.693], [7.152, 5.166, 19.505], [7.071, 1.329, 23.374], [7.069, 0.072, 21.792], [0.216, 1.119, 17.325], [1.817, 10.532, 23.746], [5.263, 1.641, 16.594], [7.066, 8.046, 21.975], [6.968, 9.546, 18.159], [1.836, 9.321, 20.132], [1.722, 1.321, 19.472], [1.988, 8.215, 18.374], [3.611, 0.419, 19.664], [0.05, 4.971, 19.607], [1.705, 2.366, 17.61], [3.557, 5.323, 21.783], [1.911, 5.402, 16.741], [8.822, 3.91, 22.267], [8.815, 5.285, 23.734], [3.661, 1.718, 17.74], [3.606, 4.672, 17.743], [8.824, 10.533, 23.744], [5.319, 10.533, 23.747], [5.316, 9.163, 22.274], [3.522, 5.24, 19.666], [3.565, 0.071, 21.79], [3.791, 7.155, 19.157], [0.071, 2.796, 21.985], [3.562, 6.574, 23.368], [1.819, 3.913, 22.271], [0.026, 0.09, 19.631], [0.07, 0.073, 21.786], [0.065, 8.047, 21.978], [5.322, 2.476, 23.794], [1.811, 7.726, 23.798], [6.787, 7.117, 19.218], [5.8, 3.213, 15.332], [6.818, 1.667, 17.825], [3.57, 1.326, 23.374], [6.468, 8.571, 14.54], [8.893, 1.228, 19.625], [2.024, 3.234, 15.82], [1.821, 2.475, 23.801], [5.316, 7.723, 23.796], [0.878, 5.568, 14.985], [8.166, 7.781, 16.437], [7.064, 6.576, 23.363], [6.528, 4.676, 17.72], [7.061, 5.322, 21.779], [5.312, 8.308, 18.497], [8.817, 9.164, 22.27], [0.071, 1.324, 23.374], [9.167, 6.273, 18.942], [5.312, 4.456, 20.137], [5.301, 5.144, 16.211], [7.073, 2.796, 21.98], [8.812, 7.725, 23.795], [0.041, 8.998, 18.258], [1.89, 4.113, 20.178], [1.814, 9.164, 22.271], [3.564, 8.046, 21.984], [6.694, 5.926, 15.022], [5.278, 1.425, 19.888], [1.815, 5.284, 23.745], [8.82, 2.476, 23.801], [8.801, 4.047, 20.114], [0.065, 6.577, 23.368], [7.206, 1.174, 15.068], [0.426, 3.083, 13.335], [8.787, 1.805, 17.276], [3.604, 9.522, 18.099], [5.092, 9.856, 12.176], [1.726, 1.776, 11.123], [8.765, 10.345, 14.947], [8.787, 9.263, 20.152], [7.417, 8.771, 11.136], [2.093, 4.146, 13.991], [1.797, 7.461, 16.455], [8.87, 8.936, 12.515], [8.244, 3.264, 13.856], [4.684, 9.366, 14.017], [10.157, 9.06, 14.209], [1.268, 7.454, 14.272], [0.59, 4.057, 17.849], [8.595, 8.111, 18.423], [5.284, 9.435, 20.179], [2.94, 8.506, 14.152]]}, "run_times": ["melt and quench of 2 cells with the learned potential PET-MAD, 64 runs (164 atoms): 2,432 to 6,068 s each on 4 vCPUs (AMD EPYC, Intel Xeon).", "r²SCAN relaxation, 117 runs (164 atoms): 139 to 2,108 s each on 16 vCPUs (AMD EPYC, Intel Xeon).", "HSE06 single point, 2 runs (164 atoms): 415 to 482 s each on 16 vCPUs (AMD EPYC)."]}